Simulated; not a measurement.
{"formula": "HfNbGa6", "space_group": "P4/mmm", "property": "relaxed structure and formation energy", "method": {"name": "r²SCAN", "program": "dft", "known_error": "On alloys and other crystals with few anions or none in our tests, it missed measured formation enthalpies by 0.05 eV per atom and volumes by 1.5% on average. Its competing phases and elements may have used any of our builds. Put on one zero, their energies agreed within 0.13 meV per atom in nine of ten, but about one magnetic run in fifty ended in another state."}, "notes": ["A learned potential took the relaxation's first steps, and DFT finished it. No distortion of lower symmetry was looked for, except any that an order of spins or orbitals brings, so the crystal may be unstable against one.", "The values with spin–orbit coupling rest on a further run, with no atom moved. All the others leave it out.", "The hull is built from a list of measured and predicted phases of these elements, in the same method. Most of those were relaxed by a learned potential and then loosely by DFT, which in a few left the potential's cell as it was.", "In our tests the cohesive energies of 22 transition metals missed by 0.4 eV per atom on average, and a compound carries its elements' errors in proportion.", "The states at the Fermi level are averaged over about 0.1 eV.", "A label such as Ga1 counts that element's sites, in the structure's order.", "The formation energy is relative to hcp Hf, bcc Nb and α-Ga.", "Our list of phases has no other structure of this formula, so none was compared."], "structure": {"cell": {"a": 3.818, "c": 8.895}, "sites": [["Hf", "1a", 0, 0, 0], ["Nb", "1d", 0.5, 0.5, 0.5], ["Ga", "1b", 0, 0, 0.5], ["Ga", "1c", 0.5, 0.5, 0], ["Ga", "4i", 0, 0.5, 0.2538]], "relaxed_in": "r²SCAN", "before_relaxation": {"source": "a calculated one, made by putting other elements into a structure from the Materials Project or the Crystallography Open Database and relaxing it with the learned potential PET-OMat", "space_group": "P4/mmm", "cell": {"a": 3.863, "c": 8.947}, "sites": [["Hf", "1a", 0, 0, 0], ["Nb", "1d", 0.5, 0.5, 0.5], ["Ga", "1b", 0, 0, 0.5], ["Ga", "1c", 0.5, 0.5, 0], ["Ga", "4i", 0, 0.5, 0.2539]]}}, "values": {"formation_energy_eV_per_atom": -0.381, "energy_above_hull_meV_per_atom": 0, "cohesive_energy_eV_per_atom": 4.11, "band_gap_eV": 0.0, "states_at_fermi_level_per_eV_per_atom": 0.16, "unenhanced_sommerfeld_coefficient_mJ_per_K2_per_mol_of_atoms": 0.38, "density_g_per_cm3": 8.84, "volume_Å3_per_atom": 16.2, "magnetic_order": "none", "formation_energy_with_spin_orbit_eV_per_atom": -0.381, "band_gap_with_spin_orbit_eV": 0.0, "states_at_fermi_level_with_spin_orbit_per_eV_per_atom": 0.16, "dimensions_of_bonding": 3, "is_polar": false, "nearest_neighbours_Å": {"Ga–Ga": 2.7, "Hf–Ga": 2.7, "Nb–Ga": 2.7}, "neighbours": {"Hf": "12 Ga (4 at 2.70 and 8 at 2.96 Å) [cuboctahedron]", "Nb": "12 Ga (4 at 2.70 and 8 at 2.91 Å) [cuboctahedron]", "Ga1": "4 Nb at 2.70 Å and 8 Ga at 2.91 Å [cuboctahedron]", "Ga2": "4 Hf at 2.70 Å and 8 Ga at 2.96 Å [cuboctahedron]", "Ga3": "8 Ga (4 at 2.70, 2 at 2.91 and 2 at 2.96 Å), 2 Nb at 2.91 Å and 2 Hf at 2.96 Å [cuboctahedron]"}, "shortest_distances_of_other_pairs_Å": {"Hf–Hf": 3.82, "Nb–Nb": 3.82}, "lowest_mixture_of_other_formulas": [{"formula": "HfGa3", "space_group": "I4/mmm", "share_of_atoms": 0.5, "formation_energy_eV_per_atom": -0.412, "structure_is_from": "the Materials Project"}, {"formula": "NbGa3", "space_group": "I4/mmm", "share_of_atoms": 0.5, "formation_energy_eV_per_atom": -0.348, "structure_is_from": "the Materials Project"}], "energy_above_that_mixture_meV_per_atom": -1}, "notes_on_the_results": {"notes": ["No lower state came from starting with parallel or opposed spins."]}, "run_times": {"relaxation_and_ground_state": ["The learned potential PET-MAD, first guess at the structure, which DFT may not use (8 atoms): 15 s on 4 vCPUs (Intel Xeon).", "r²SCAN single point, 8 runs: from 8 s (8 atoms, 256 k-points, light settings) to 35 s (16 atoms, 128 k-points, spin-polarised, light settings) on 4 vCPUs (AMD EPYC), summing to 2.4 min.", "r²SCAN single point (16 atoms, 128 k-points, spin-polarised, light settings): 12 s on 16 vCPUs (AMD EPYC).", "r²SCAN relaxation (8 atoms, 294 k-points, 5 steps): 19 s on 4 vCPUs (AMD EPYC).", "r²SCAN single point with band energies (8 atoms, 384 k-points, bands at 164 k-points): 18 s on 4 vCPUs (AMD EPYC).", "r²SCAN single point with density of states (8 atoms, 144 k-points, 1,152-point k-mesh for the density of states): 11 s on 4 vCPUs (AMD EPYC).", "r²SCAN+SOC single point with density of states (8 atoms, 144 k-points, 1,152-point k-mesh for the density of states): 19 s on 16 vCPUs (AMD EPYC).", "Together these used 22 vCPU-minutes."]}}